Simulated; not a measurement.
{"formula": "SrPt2ZnSi2", "space_group": "P-3m1", "property": "optical response and colour of a metal", "method": {"name": "r²SCAN", "program": "dft", "known_error": "In our tests on 21 metals, its reflectance near 633 nm missed the measured one by 4 percentage points in the median, but by 19 to 28 in copper, TiN and AuAl₂, and in an earlier test by 38 in VN."}, "notes": ["The spectrum is that of independent particles, without local fields or spin–orbit coupling. The free electrons' damping isn't calculated, but taken as 0.1 eV. The transitions between bands are smeared by 0.1 eV, and their lifetimes, which would smooth peaks and dips, are left out.", "The lowest plasmon is taken as the first energy at which ε₁ rises through zero with an ε₂ under 2, or under 5 if that zero is sharp. The strongest peak of energy loss can lie far higher. Over 8 eV ε₁ often grazes zero, so the plasmon can be many eV wide, and another zero could have counted. Its energy hasn't been tested against measurement."], "structure": {"cell": {"a": 4.201, "c": 7.312}, "sites": [["Sr", "1a", 0, 0, 0], ["Pt", "2d", "1/3", "2/3", 0.3288], ["Zn", "1b", 0, 0, 0.5], ["Si", "2d", "1/3", "2/3", 0.6899]], "relaxed_in": "r²SCAN", "starting_structure": "a calculated one from the Alexandria database"}, "values": {"unscreened_plasma_energy_of_free_electrons_eV": 6.01, "least_unscreened_plasma_energy_over_polarisations_eV": 1.3, "polarisation_of_plasmon_and_onset": "across c", "lowest_plasmon_eV": 15.49, "interband_onset_eV": null, "reflectance_percent": {"450 nm": 46, "550 nm": 57, "633 nm": 61, "650 nm": 62}, "permittivity_at_633_nm": {"ε1": -3.2, "ε2": 10}, "interband_ε2": {"0.5 eV": 39, "0.75 eV": 19, "1 eV": 15, "1.25 eV": 11, "1.5 eV": 9.6, "2 eV": 9.1, "3 eV": 9.3, "5 eV": 5.8}, "plasmonic_quality_−ε1/ε2_at_633_nm": 0.32, "colour_CIELAB": {"L*": 80, "a*": 0, "b*": 11, "C*": 11}, "sunlight_absorbed_by_an_opaque_piece_percent": 38, "daylight_through_a_10_nm_film_percent": 36, "width_of_hyperbolic_range_eV": 1.83, "absorption_of_a_small_sphere_in_water_um2_per_um3": {"400 to 700 nm": 25, "700 to 1350 nm": 3.3}, "mean_interband_ε2_from_800_to_2500_nm": 17}, "ground_state": {"method": "r²SCAN", "program": "dft", "energy_above_hull_meV_per_atom": 74, "magnetic_order": "none"}, "notes_on_the_results": {"notes": ["A reflectance is a flat surface's at normal incidence, and the colour is that of its mirror reflection in daylight. They and ε are means over polarisations. The film is free-standing, and the sunlight is AM1.5G. The sphere is far smaller than the wavelength, and a value for a range is a mean over photon energy.", "The crystal is so anisotropic that the film is calculated from the whole tensor of ε, and not from its mean. The film's value is the daylight that passes through flat grains which are much wider than the wavelength, averaged over all their orientations, for unpolarised light that falls face on. A single crystal 10 nm thick would pass 33 to 44%, depending on its orientation. A film whose grains are far smaller than its thickness would pass 36%, by Bruggeman's effective medium. We haven't tested either model of the grains against a measured film, and grains of a size between them can give a value outside both.", "The free electrons' plasma energy is 6.01 eV (7.3 across c and 1.3 along c). The plasmon is given for light polarised across c, where the crystal conducts best. That polarisation's ε₁ first rises through zero at 3.25 eV, but with an ε₂ of 5.7 that is too damped to count as a plasmon. The lowest zero that is sharp, or has little loss, is the plasmon at 15.49 eV.", "Up to 8 eV, the mean ε₂ of the transitions between bands has local peaks of 40 at 0.5 eV and 9.5 at 4.2 eV. For light polarised across c, the ε₂ of the transitions between bands is already over 1 at 0.3 eV, the lowest energy that is looked at, so no onset is given. A clear window, in which it stays under 1 just above the plasmon, is looked for only where the plasmon lies under 5 eV.", "At 633 nm, by axis, ε is −12 + 9.3i across c and 13 + 11i along c. Depending on the polarisation, it reflects 72% across c and 40% along c, a contrast of 32 points.", "The absorption of a small sphere of it in water has no strong, clear peak between 0.5 and 5 eV, but rises to 69 μm² per μm³ by 5 eV. The sphere's plasmon needs ε₁ near −3.5 and a small ε₂.", "From 0.36 eV to 2.19 eV the crystal is hyperbolic: ε₁ is negative for one polarisation and positive for another, and in both larger in size than ε₂. The loss matters least at 0.72 eV, where ε is −98 + 40i across c and 15 + 5.6i along c. Its lower end is set by the positive ε₁, and just beyond it ε is 7.5 + 7.9i along c. Its upper end is set by the positive ε₁, and just beyond it ε is 13 + 14i along c."]}, "run_times": {"this_property": ["r²SCAN single point with independent-particle optics (6 atoms, 600 k-points, 83 bands, k·p interpolation between the k-points): 59 s on 4 vCPUs (AMD EPYC)."]}}